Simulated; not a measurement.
{"formula": "Ba12Pd6In", "space_group": "Im-3", "property": "magnetic ground state among collinear orders", "method": {"name": "r²SCAN", "program": "dft", "known_error": "On metals with no moment on V to Ni or in an f shell in our tests, it told rightly whether a magnet has a net moment or is an antiferromagnet in 4 of 7, gave moments to 7 of 18 that have no magnetic order, and made weak magnets' moments several times too large. Its competing phases and elements may have used any of our builds. Put on one zero, their energies agreed within 0.13 meV per atom in nine of ten, but about one magnetic run in fifty ended in another state."}, "notes": ["The moments are spins alone, and a site's is that within a sphere whose radius is about 0.4 of its atom's shortest bond.", "The polarisation is averaged over about 0.1 eV.", "r²SCAN can give a metal moments that are too large, or that the real one lacks, and can choose the wrong order."], "caution": "Some of these results are doubtful; see the notes after them.", "structure": {"cell": {"a": 11.483}, "sites": [["Ba", "24g", 0, 0.1801, 0.3119], ["Pd", "12e", 0.1194, 0, 0.5], ["In", "2a", 0, 0, 0]], "relaxed_in": "r²SCAN", "starting_structure": "a calculated one from the Alexandria database"}, "values": {"magnetic_order": "ferromagnetic", "kind_of_order_is_decided_in_this_method": true, "net_moment_μB_per_formula_unit": 3.08, "magnetisation_T": 0.047, "site_moments_μB": {"Ba": 0.04, "In": 0.22}, "spin_polarisation_at_fermi_level_percent": 15, "list_of_orders": [{"order": "parallel spins", "energy_meV_per_magnetic_atom": 0}, {"order": "no moments", "energy_meV_per_magnetic_atom": 216}]}, "ground_state": {"method": "r²SCAN", "program": "dft", "energy_above_hull_meV_per_atom": 31}, "notes_on_the_results": {"notes": ["By their coarse meshes of k-points, the list's energies can be several meV off.", "This is the lowest state found from four collinear starts. The list's distances and energies, per In, are from rougher runs with fewer k-points, on the structure relaxed from parallel spins. With the two compared states relaxed and with the full k-points, the best other state lies 220 meV per In higher. Most of the moment lies outside the spheres of the atoms that count as magnetic, so these energies aren't couplings between those atoms' spins."]}}